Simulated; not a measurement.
{"formula": "GdRuCu", "space_group": "Imma", "property": "Mössbauer parameters", "of": {"nucleus": "155Gd"}, "method": {"name": "r²SCAN", "program": "dft", "known_error": "In our tests its isomer shifts missed 17 measured ones by 0.02 mm/s on average, of a range of 0.7."}, "notes": ["The parameters are for atoms at rest. Velocities are for the γ ray of 86.5 keV. The coupling is eQVzz, for the ground level's tabulated quadrupole moment Q of +1270 mb (Stone, IAEA, INDC(NDS)-0833, 2021).", "The isomer shift is against a source in SmPd₃, from the density at the nucleus by a straight line that is fitted to the measured shifts of 17 sites. Thirteen of those sites are in closely related silicides, and none is in an oxide. In our tests on three metals, Vzz was 0.4 to 1.6 times the measured one.", "Spin–orbit coupling is left out, which can move the gradients at and beside Gd. In our tests it moved some heavy elements' by next to nothing, and Bi's in Bi₂Se₃ by over half.", "The gradients are those of the magnetic state, whose order, uneven filling of the orbitals or slight distortion can give a site a gradient or an asymmetry that the structure's symmetry forbids.", "The remaining notes are on the crystal's structure and ground state.", "r²SCAN can choose the wrong magnetic order in a metal."], "structure": {"cell": {"a": 5.081, "b": 5.188, "c": 7.797}, "sites": [["Gd", "4e", 0, 0.25, 0.6278], ["Ru", "4a", 0, 0, 0], ["Cu", "4c", 0.25, 0.25, 0.25]], "relaxed_in": "r²SCAN", "starting_structure": "a guess, made by putting other elements into another crystal's structure, and relaxing or resizing it with learned potentials"}, "values": {"sites": {"Gd": {"isomer_shift_mm_per_s": 0.11, "quadrupole_coupling_mm_per_s": -0.87, "Vzz_1e21_V_per_m2": -1.99, "asymmetry": 0.57, "Vzz_axis": "along a"}}}, "ground_state": {"method": "r²SCAN", "program": "dft", "energy_above_hull_meV_per_atom": 0, "magnetic_order": "ferromagnetic"}, "notes_on_the_results": {"notes": ["No hyperfine field is given, since in our tests at Eu and Gd its contact part was 3 to 8 times the whole measured field."]}, "run_times": {"this_property": ["r²SCAN single point with electric field gradients, 2 runs (6 atoms, spin-polarised): 2.0 min (1,944 k-points) and 4.8 min (3,840 k-points) on 16 vCPUs (Intel Xeon)."]}}